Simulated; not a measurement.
{"formula": "Cu11V6O26", "space_group": "P-1", "property": "vacancy", "of": {"defect": "V vacancy", "site": ["V", "2i", 0.4327, 0.0946, 0.2455], "charge": 0}, "method": {"name": "r²SCAN supercell, relaxed in a fixed cell", "program": "dft", "known_error": "In 25 pure metals the vacancy's energy was 0.3 eV from the measured one on average and up to 1.1 eV off, and five vacancies other than O's in compounds with a gap were 0.2 to 1.1 eV too low; no alloy or metallic compound was checked, and of magnetic compounds only two oxides, whose O vacancies were 0.3 and 0.9 eV too high."}, "notes": ["It is in an antiferromagnetic supercell of 172 atoms that repeats every 10.9 Å.", "In the compound the chemical potential of V is at most its element's, and wherever it is lower, the vacancy costs less by as much.", "Only the neutral defect was calculated, though in a crystal with a gap a charged one may cost less.", "An element's sites are numbered in the order in which the structure lists them.", "The remaining notes are on the crystal's structure and ground state.", "r²SCAN can choose the wrong magnetic order, or give one to a crystal that really has none."], "caution": "Some of these results are doubtful; see the notes after them.", "values": {"formation_energy_with_its_atom_put_in_its_element_eV": 10.48, "the_same_with_no_atom_moved_eV": 15.11, "element_as": "bcc V (space group Im-3m)", "change_of_net_moment_muB": 3.0}, "structure": {"cell": {"a": 8.046, "b": 8.13, "c": 8.207, "alpha": 106.15, "beta": 107.29, "gamma": 90.99}, "sites": [["Cu", "1a", 0, 0, 0], ["Cu", "2i", 0.1327, 0.7889, 0.257], ["Cu", "2i", 0.1365, 0.3759, 0.1444], ["Cu", "2i", 0.2792, 0.5796, 0.5095], ["Cu", "2i", 0.2796, 0.1625, 0.8571], ["Cu", "2i", 0.4962, 0.295, 0.6623], ["V", "2i", 0.0776, 0.191, 0.4386], ["V", "2i", 0.267, 0.5884, 0.9361], ["V", "2i", 0.4327, 0.0946, 0.2455], ["O", "2i", 0.0251, 1.0041, 0.2495], ["O", "2i", 0.0901, 0.7869, 0.4778], ["O", "2i", 0.1109, 0.3687, 0.3704], ["O", "2i", 0.114, 0.7273, 0.9934], ["O", "2i", 0.1808, 0.38, 0.9272], ["O", "2i", 0.2405, 0.1223, 0.073], ["O", "2i", 0.2604, 0.1853, 0.6113], ["O", "2i", 0.2686, 0.5963, 0.2789], ["O", "2i", 0.2838, 0.5728, 0.7359], ["O", "2i", 0.3755, 0.946, 0.3248], ["O", "2i", 0.3925, 0.9595, 0.8196], ["O", "2i", 0.4681, 0.6657, 0.0885], ["O", "2i", 0.49, 0.29, 0.4232]], "relaxed_in": "r²SCAN", "starting_structure": "a measured one from the Crystallography Open Database"}, "ground_state": {"method": "r²SCAN", "program": "dft", "energy_above_hull_meV_per_atom": 10, "magnetic_order": "antiferromagnetic"}, "notes_on_the_results": {"notes": ["Those differ slightly, which adds to the error of any difference between the runs, and can by itself fail a check.", "Of the sites that DFT relaxed, the cheapest is V3.", "Relaxing moves the nearest atoms: 4 O by between 0.80 Å inwards and 0.29 Å outwards. That counts only the distance from the site, and the whole move is up to 1.49 Å. The distances that shorten by 0.4 Å or more, to under 3.6 Å, are 1 Cu–O from 2.23 to 1.81 Å, 1 O–O from 2.69 to 1.22 Å, 1 Cu–O from 3.30 to 1.96 Å, 1 Cu–Cu from 3.60 to 3.17 Å, 1 Cu–O from 2.97 to 2.48 Å, 1 Cu–Cu from 4.66 to 3.40 Å and 8 more, which may include new bonds. One further Cu atom moves by 1.1 Å.", "The crystal's gap in r²SCAN is 1.11 eV, and the vacancy leaves 1.0 empty states in it, about 0.8 eV above the valence band. Further empty levels lie down to about 0.2 eV under the conduction band, and its filled levels lie up to about 0.2 eV above the valence band.", "A learned potential (PET-OMat) gave DFT its first guess. It also pushed the atoms around this vacancy to look for other minima, and the lowest that it reached in that way led DFT to a higher form. Ten further starting structures for DFT, on one of the sites, had a new bond or two between the vacancy's anions, or one anion moved into the empty site. Those that finished gave no clearly lower form. Also relaxed: V3 from a starting structure with bonded anions, 0.21 eV higher (its largest move is O's 1.23 Å, its shortest new contact is O–O at 1.22 Å and its highest filled level lies about 0.3 eV above the valence band); V3 from a pushed guess, 0.21 eV higher (its largest move is O's 1.60 Å, its shortest new contact is O–O at 1.30 Å and its highest filled level lies about 0.4 eV above the valence band); V3 from a starting structure with an anion in the empty site, 0.54 eV higher (its largest move is O's 1.49 Å, its shortest new contact is O–O at 1.24 Å and its highest filled level lies about 0.4 eV above the valence band); V3 from a starting structure with bonded anions, 1.31 eV higher; V3 from a starting structure with bonded anions, 1.33 eV higher; V3 from a starting structure with bonded anions, 1.49 eV higher; V3 from a starting structure with bonded anions, 2.01 eV higher; V3 from the undistorted crystal, 2.69 eV higher. The calculation didn't finish for further starting structures for V3, which might be lower. Further sites were relaxed only with that potential, which puts V1 and V2 higher, though it can misrank them.", "The remaining notes are on the crystal's structure and ground state.", "In rougher runs, whose k-points may differ, another magnetic order lies only 1.9 meV per Cu above the one that is given, and has a gap in r²SCAN that is about 0.3 eV narrower.", "Without a U, the gap in r²SCAN of a compound with moments on an open d shell can be several times too narrow."]}, "run_times": {"this_property": ["Choice of a supercell: 2 s on 16 vCPUs (AMD EPYC).", "The learned potential PET-OMat, relaxations of a supercell with a vacancy (171 atoms, 3 defect positions): 6.1 min on 16 vCPUs (AMD EPYC).", "r²SCAN relaxation in a fixed cell, 10 runs (4 k-points, spin-polarised): from 4.7 min (172 atoms, 9 steps) to 23 min (171 atoms, 24 steps) on 16 vCPUs (AMD EPYC), summing to 86 min.", "r²SCAN single point, 4 runs (spin-polarised): from 26 s (86 atoms, 8 k-points) to 6.6 min (171 atoms, 12 k-points) on 16 vCPUs (AMD EPYC), summing to 12 min.", "r²SCAN relaxation in a fixed cell, with its SCF unconverged, 3 runs (171 atoms, 4 k-points, spin-polarised): from 3.4 h (6 steps) to 4.0 h (7 steps) on 16 vCPUs (AMD EPYC), summing to 11 h.", "r²SCAN relaxation in a fixed cell, out of memory, 2 runs (171 atoms, 4 k-points, spin-polarised): 9 to 12 s each on 32 vCPUs (AMD EPYC).", "r²SCAN relaxation in a fixed cell (171 atoms, 4 k-points, spin-polarised, 14 steps): 4.6 h on 16 vCPUs (AMD EPYC).", "r²SCAN relaxation in a fixed cell, unfinished, 2 runs (171 atoms, 4 k-points, spin-polarised): 5.0 h each on 16 vCPUs (AMD EPYC).", "Together these used 434 vCPU-hours.", "Its runs, timed or not, include those on the perfect crystal, but not any shared ones behind its element's energy."]}}